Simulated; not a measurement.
{"formula": "YPSe2S2", "space_group": "P-1", "property": "band gap under pressure", "method": {"name": "r²SCAN+rVV10, from cells of slightly less and more volume with the shape and atoms relaxed, at 0 K", "program": "dft", "known_error": "In our tests of r²SCAN on nine mostly stiff crystals without moments, the gap's dE/d ln V was on average 1.0 eV from the measured one and its dE/dP 7 meV per GPa, though a soft crystal's error per GPa can be many times that."}, "notes": ["Its molecules, chains or layers are only weakly bound to one another, so the modulus, and any slope per GPa, is rough.", "The remaining notes are on the crystal's structure and ground state.", "The gap in r²SCAN+rVV10 is typically 20 to 30% too narrow, by our tests."], "caution": "The crystal's structure or ground state is in some doubt; see the notes after the results.", "structure": {"cell": {"a": 6.529, "b": 6.708, "c": 7.061, "alpha": 87.33, "beta": 88.65, "gamma": 82.36}, "sites": [["Y", "2i", 0.2104, 0.2001, 0.0619], ["P", "2i", 0.3, 0.7634, 0.7973], ["Se", "2i", 0.1113, 0.5172, 0.7576], ["Se", "2i", 0.4324, 0.26, 0.3892], ["S", "2i", 0.0848, 0.0139, 0.7453], ["S", "2i", 0.3862, 0.7753, 0.0767]], "relaxed_in": "r²SCAN+rVV10", "starting_structure": "a calculated one from the Open Quantum Materials Database"}, "values": {"gap_slope_with_pressure_meV_per_GPa": -123, "gap_slope_with_log_volume_eV": 2.23, "least_direct_gap_slope_with_log_volume_eV": 2.37, "hydrostatic_bulk_modulus_GPa": 18.1}, "ground_state": {"method": "r²SCAN+rVV10", "program": "dft", "energy_above_hull_meV_per_atom": 13, "band_gap_eV": 1.7, "magnetic_order": "none"}, "notes_on_the_results": {"notes": ["With 2% less and more volume (steps of 0.02 in ln V), and the shape and atoms relaxed, the pressure changes by +0.40 and −0.33 GPa, which is a bulk modulus of 18.1 GPa. Each 1% of volume changes a by 0.12%, b by 0.14% and c by 0.72%, and the angles too.", "The r²SCAN+rVV10 gap changes by −45 meV when squeezed and by +44 meV when stretched, so dE/d ln V is 2.23 eV and dE/dP is −123.4 meV per GPa.", "The least direct gap changes by −48 meV when squeezed and by +47 meV when stretched, so its dE/d ln V is 2.37 eV and its dE/dP is −131.1 meV per GPa.", "The remaining notes are on the crystal's structure and ground state.", "Another structure of this formula, one from OQMD in space group P-1 too but with its atoms arranged differently, lies 8 meV per atom below the crystal."]}, "run_times": {"this_property": ["r²SCAN+rVV10 relaxation in a fixed cell, 11 runs (12 atoms, 144 k-points): from 14 s (1 step) to 37 s (5 steps) on 16 vCPUs, summing to 4.9 min.", "r²SCAN+rVV10 single point with band energies, 3 runs (12 atoms, 36 k-points): from 9 s to 12 s (both of those: bands at 72 k-points) on 16 vCPUs (AMD EPYC), summing to 31 s.", "Together these used 86 vCPU-minutes."]}}